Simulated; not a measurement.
{"formula": "Y2NiPt3In2", "space_group": "P3m1", "property": "electric field gradients and quadrupole couplings", "method": {"name": "r²SCAN", "program": "our DFT code", "known_error": "These runs use's own PAW data, which differ from the ground state's."}, "notes": ["The gradients are for atoms at rest. Vzz is the tensor's principal value of largest size. A coupling is the size of eQVzz/h, for the isotope's tabulated quadrupole moment Q (Stone, IAEA, INDC(NDS)-0833, 2021). A site's number counts its element's sites in the structure's order.", "Spin–orbit coupling is left out, which can move the gradients at and beside Pt and In. In our tests it moved some heavy elements' by next to nothing, and Bi's in Bi₂Se₃ by over half."], "values": {"sites": {"Y1": {"Vzz_1e21_V_per_m2": -2.33, "asymmetry": 0.0}, "Y2": {"Vzz_1e21_V_per_m2": -4.76, "asymmetry": 0.0}, "Ni": {"Vzz_1e21_V_per_m2": -4.98, "asymmetry": 0.0, "isotope": "61Ni", "quadrupole_coupling_size_MHz": 19.5, "highest_NQR_line_MHz": 9.76}, "Pt1": {"Vzz_1e21_V_per_m2": -15.4, "asymmetry": 0.0, "Vzz_axis": "along c (towards a neighbouring Ni)"}, "Pt2": {"Vzz_1e21_V_per_m2": -7.78, "asymmetry": 0.0, "Vzz_axis": "along c (along its bonds to Pt and Y)"}, "Pt3": {"Vzz_1e21_V_per_m2": -12.9, "asymmetry": 0.0, "Vzz_axis": "along c (along its bonds to Pt and Y)"}, "In1": {"Vzz_1e21_V_per_m2": 18.1, "asymmetry": 0.0, "isotope": "115In", "quadrupole_coupling_size_MHz": 338, "highest_NQR_line_MHz": 56.4}, "In2": {"Vzz_1e21_V_per_m2": 13.7, "asymmetry": 0.0, "isotope": "115In", "quadrupole_coupling_size_MHz": 255, "highest_NQR_line_MHz": 42.6}}}, "structure": {"cell": {"a": 4.516, "c": 8.882}, "sites": [["Y", "1a", 0, 0, 0], ["Y", "1b", "1/3", "2/3", 0.4942], ["Ni", "1a", 0, 0, 0.3304], ["Pt", "1a", 0, 0, 0.6411], ["Pt", "1b", "1/3", "2/3", 0.1655], ["Pt", "1b", "1/3", "2/3", 0.8386], ["In", "1c", "2/3", "1/3", 0.2555], ["In", "1c", "2/3", "1/3", 0.7445]], "relaxed_in": "r²SCAN", "starting_structure": "a calculated one from the Open Quantum Materials Database"}, "ground_state": {"method": "r²SCAN", "program": "our DFT code", "energy_above_hull_meV_per_atom": 47, "magnetic_order": "none"}, "notes_on_the_results": {"notes": ["By Löwdin's projections in our DFT code, Pt1's d orbitals hold 9.08 electrons, and dxy + dx²−y² − (dxz + dyz)/2 − dz² is −0.06, with z along the axis of Vzz; Pt2's d orbitals hold 9.08 electrons, and dxy + dx²−y² − (dxz + dyz)/2 − dz² is −0.05, with z along the axis of Vzz; Pt3's d orbitals hold 9.10 electrons, and dxy + dx²−y² − (dxz + dyz)/2 − dz² is −0.06, with z along the axis of Vzz. These counts move charge from anions to cations, so they compare only between sites with like neighbours, and to about 0.03 electron. A positive imbalance makes Vzz more positive, but uneven p orbitals, which aren't counted, often outweigh it.", "The gradient at Pt1, Pt2 and Pt3 is what is left of large parts that cancel.", "The gradient at Ni is less sure than the known error says. In our repeats of gradients over 0.3 × 10²¹ V/m² that passed our other checks, our DFT code's and VASP's sizes differed by over a quarter at 17 of 48 sites of Ni, against 4% of the sites of most other elements.", "At Y1, Y2, Ni, In1 and In2, a coarser mesh of k-points may change the gradient by up to a quarter, or by 0.04 × 10²¹ V/m² where it is small.", "We haven't compared a gradient at Pt1, Pt2 and Pt3 with measurement, so the known error doesn't cover it."]}, "run_times": {"this_property": ["Our DFT code, r²SCAN single point with electric field gradients (8 atoms, 3,087 k-points): 1.9 min on 4 vCPUs (Intel Xeon).", "Our DFT code, r²SCAN single point with electric field gradients on a coarser k-mesh as a check (8 atoms, 1,344 k-points): 1.7 min on 4 vCPUs (Intel Xeon).", "Our DFT code, r²SCAN single point (8 atoms, 726 k-points): 39 s on 4 vCPUs (AMD EPYC).", "Together these used 17 vCPU-minutes."]}}